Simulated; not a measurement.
{"title": "A matched pair for the selective deposition of Ru: Ru(EtCp)₂, with EtOH as the inhibitor, on Ru(0001) and on ZrO₂", "precursor": "Ru(EtCp)₂ [bis(ethylcyclopentadienyl)ruthenium]", "inhibitor": "EtOH [ethanol]", "co-reactant": "H₂ [hydrogen]", "series": ["Selective deposition: Ru(EtCp)₂ [bis(ethylcyclopentadienyl)ruthenium], after each inhibitor, on two surfaces. The first is bare Ru(0001), and the second is hydroxylated monoclinic ZrO₂(-111), with 4.5 bridging OH per nm²", "Selective deposition: Ru(EtCp)₂ [bis(ethylcyclopentadienyl)ruthenium], after EtOH [ethanol], on two surfaces. The first is bare Ru(0001), and the second is each member in turn"], "method": "Plane-wave PAW DFT, on periodic slabs. Learned potentials quenched any glass and proposed the poses and paths, and r²SCAN+rVV10 refined the lowest, so it gives the structures, bond lengths and charges. The other functionals' energies are single points on those structures, with hybrids only where the slab has a gap. A lower pose or path may exist, and only a few sorts of first reaction were searched. On a layer those were up to three sorts at what is left of the surface, and one attack on the inhibitor.", "known_errors": "Such calculations failed our test of whether they predict a measured selectivity. A kinetic rule, which we fixed beforehand, turned their energies into a call of growth on one surface, on the other, or with no selectivity. It was right for 22 of 50 published cases (44%), where always saying “no selectivity” is right for 25. Of the 25 selective cases it got 6 and had 3 backwards, and it called 9 of the other 25 selective. Where all the functionals agreed it was right for 19 of 38. On 24 further cases it got 11, as does that same guess. This tests the slabs, the energies and that rule together, and says nothing of any one energy's accuracy. The simpler comparisons of rates that are given here weren't tested themselves, and neither they nor the methods' agreement should be read as a forecast of whether or where a film grows. Each surface is one small, ideal patch, which is taken to stay as it is. A rate is that of the most reactive site that was found, however scarce, so a face with few such sites can seem as reactive as one with many. Steps, grain boundaries, dirt, later reactions, the precursor's decomposition in the gas and the growth of nuclei are left out, so a ratio of first steps' rates isn't a film's selectivity. This method's transition states missed our check against measurements: r²SCAN+rVV10 put 18 of 19, mostly of small molecules on silicon and metals, lower against the gas than experiments do, and was off by 0.38 eV on average (76% of their mean size, or 3.7 decades in a rate at 250 °C), and rev-vdW-DF2 by 0.30 eV (59%). A second check judged r²SCAN+rVV10's mean errors by pass marks that we fixed beforehand. Its measurements are mostly of small molecules, and its desorptions mostly of weakly bound ones, near 200 K. The 55 free-energy barriers to desorption from metals were 22% off, mostly too high, which passes, but is no better than guessing one value for all (rev-vdW-DF2 was 30% off, mostly too low, and misses). Without Au and Ag r²SCAN+rVV10's error is 32%, which would miss. The 31 on bare oxides and graphite were 18% off, which passes (rev-vdW-DF2 was 29% off, and misses). The 20 prefactors of desorption were 1.5 decades off, mostly too high, which only just passes, but is no better than guessing one value for all. The 16 free-energy barriers to a first reaction on metals were 26% off, mostly too low, which misses (rev-vdW-DF2 was 26% off, mostly too low, and misses). The 14 free-energy barriers to a layer's decomposition on metals were 51% off, mostly too high, which misses, and is no better than guessing one value for all (rev-vdW-DF2 was 50% off, and misses). The worst was four times too high, in a perfect layer that left its fragments no free site, and 3 more layers gave no value. The 10 chances that a precursor reacts at a collision were 4.2 decades off, too high in 8, which misses, and is no better than guessing one value for all (rev-vdW-DF2 was 4.0 decades off, too high in 8, and misses). About half of those references are our estimates from the dose that saturates a face, whereas the calculation is for its best site. The 12 chances that H₂ or CH₄ reacts at a collision with a metal were 1.6 decades off, too high in 12, which passes (rev-vdW-DF2 was 1.0 decades off, too high in 10, and passes). The 43 full layers' densities were 27% off, which misses. On metals the outcome was right for 42 of 43 molecules that react on heating, and 18 of 27 that leave whole, which misses. Another 5 of its slowest cases hadn't ended. No rate was checked for a precursor of Mo, Ru or Hf, on a native oxide, or for any precursor on a layer.", "definitions": "Energies are electronic ones, in eV, with no zero-point term. A binding energy, a top and a reaction energy count from the surface and the molecule apart, and are negative where they lie lower. A reaction's top is its highest saddle, or what stands in for one, and its products may lie higher still. Its barrier is that top above the whole molecule's bound state, as it's given. No barrier was searched between that state and the gas or a path's start, so the desorption barrier is taken as the binding's size. A reaction's values are those of the site where its path was followed, and its product may lie lower at another. A table of the fastest reaction's rates takes each method's own fastest at each temperature. But on a layer each reaction's way in from the gas was followed too, and gives the top where it's the harder step. A layer's loss counts from the intact layer, with any co-reactant apart. It's that of one of the better-held molecules, so a weaker one may go sooner, and the last ones later. A method that has no value for it is given r²SCAN+rVV10's in the fates. Those and the uptakes are a freshly dosed layer's, before any co-reactant. A star marks what is bound to the surface, and ·H a molecule or ligand that has taken up a hydrogen.", "rates": {"about": "Rates are by transition-state theory, from each named method's energies on r²SCAN+rVV10's structures, with a value for each temperature. The spread is the range of the methods' logarithms. rev-vdW-DF2 and optB88-vdW are close kin, so their agreement shows little. Gases are ideal, with their translation, rigid rotation, symmetry number and spin. Calculated vibrations are r²SCAN+rVV10's harmonic ones, of the whole molecule and of the surface's light atoms that it engages. A small imaginary one counts as real, and any under 50 cm⁻¹ is raised to that. Estimated vibrations come from a rule of ours, which turns a gas's rigid motions into soft vibrations and is fitted to calculated ones, so their prefactors are only typical ones. On 919 calculated states, most of them outside that fit, it misses the free energy's thermal part by 12% on average (about 13-fold in a rate at 280 °C), and by far more with bulky ligands, so it's shifted to match a like calculated state where there is one. For a bulky precursor that is bonded or reacting on an insulator's layer, that shift instead comes from fits of ours to how tightly its structure is held, made on about 4,000 calculated states. With each face left out in turn, they miss those states' thermal part by 5% on average (about threefold in a rate at 250 °C). They're less sure in the most crowded states, and at a top that is no saddle. On a conductor's layer the same fits are used, and are less sure, since they were made on insulators. They're corrected there by half of their mean miss on the clean face, for that precursor or else for others. Every site is taken to cover 0.2 nm², to match the calculated one, to ignore its neighbours and to trap each molecule that strikes it while it's empty. Desorption follows from that by detailed balance. “At once” marks a constant over kT/h, about 10¹³ s⁻¹, where this theory fails and no spread is given. A reaction's rate is how fast an unreacted site is converted for good, if that were its only reaction. A product can fall back until its by-product leaves, or until a further step uses it up, which is assumed to take a second. Only the time that a site spends unreacted is counted, so a rate can exceed that step's. A reaction with no barrier, whose product lies below the bound molecule, is taken straight from the gas, with no wait as that molecule, so its rate is an upper limit. A layer's group that leaves as a molecule counts as lost only once it's in the gas. An H atom that splits off an arriving molecule on a metal is assumed not to return. The rate includes the wait for a molecule, so it can't exceed the collisions, and methods that all reach that limit may still differ on the barrier. Tunnelling, other conformers and a weakly bound molecule's free gliding are left out, so the spread isn't the whole error. These are single steps on an ideal face, and not rates of growth.", "celsius": [150, 250, 350], "pressures_Pa": {"precursor": 10, "inhibitor": 100, "co-reactant": 100}}, "surfaces": {"Ru(0001)": {"is": "bare Ru(0001)", "work_function_eV": {"r²SCAN+rVV10": 5.15}}, "ZrO₂": {"is": "hydroxylated monoclinic ZrO₂(-111), with 4.5 bridging OH per nm²", "note": "Every OH bridges two Zr, whereas half of those on the like face of HfO₂ are terminal, so the two differ in their sites as well as their cation.", "slab's_band_edges_from_the_vacuum_eV": {"r²SCAN+rVV10": {"highest_filled": -6.52, "lowest_empty": -2.09}, "HSE06-D3(BJ)": {"highest_filled": -7.22, "lowest_empty": -1.67}}}}, "precursor_on_the_clean_surfaces": {"Ru(0001)": {"doubts": ["Some of these results are doubtful; see the notes after them."], "whole_molecule": {"shortest_distances_Å": {"its Ru to the face's Ru": 2.56, "its C to the face's Ru": 2.14}, "its_most_stretched_bond": "Ru–C, by 114%", "bader_charge_of_the_bound_molecule_e": -0.38, "binding_energy_eV": {"r²SCAN+rVV10": -3.15, "rev-vdW-DF2": -2.7, "optB88-vdW": -2.62, "spread": "0.53 eV (17%)"}, "vibrations": "calculated", "desorption": {"log10_prefactor_per_second_at_250_C": 18.1, "log10_rate_constant_per_second": {"r²SCAN+rVV10": [-20.3, -13.0, -8.0], "rev-vdW-DF2": [-15.0, -8.6, -4.3], "optB88-vdW": [-14.0, -7.9, -3.7], "spread": [6.3, 5.1, 4.3]}}}, "fastest_reaction_by_r²SCAN+rVV10_at_250_C": {"equation": "Ru(EtCp)₂ → C₁₄H₁₇Ru* + H*, by C–H scission", "doubts": ["Its top is the highest structure on the lowest way through all that DFT's search calculated, and may be no true saddle.", "Some of these results are doubtful; see the notes after them."], "sort": "scission of one of its C–H bonds", "lengths_at_its_top_Å": {"C–H, parting": 1.44}, "bader_charge_of_the_gas's_atoms_at_its_end_e": -0.59, "barrier_eV": {"r²SCAN+rVV10": 0.21, "rev-vdW-DF2": 0.18, "optB88-vdW": 0.22, "spread": "0.04 eV (19%)"}, "vibrations": "calculated", "log10_prefactor_per_second_at_250_C": 13.0, "notes_on_the_results": {"doubts": ["An approximate top stands in for its transition state, so its rate is rough.", "On its path the molecule comes near its periodic image, so the values include that contact."]}}, "log10_rate_of_the_fastest_reaction_per_site_per_second": {"r²SCAN+rVV10": [4.2, 4.1, 4.1], "rev-vdW-DF2": [4.2, 4.1, 4.1], "optB88-vdW": [4.2, 4.1, 4.1], "spread": [0.0, 0.0, 0.0]}, "other_reactions": [{"equation": "Ru(EtCp)₂ → Ru(EtCp)* + EtCp*", "no_result": "DFT followed it, but its top, its product or its rate was unsound, so its values are left out. As calculated it wasn't clearly faster than those that are given, though it might be."}], "notes_on_the_results": {"doubts": ["The bound molecule comes within 2.3 Å of its periodic image, so its energy includes that contact.", "The bound molecule has a bond far longer than in the gas (Ru–C, by 114%), so it's only loosely called whole. Its binding, and the barriers that count from it, are those of a molecule that has already opened or partly come apart."]}}}, "inhibitor_on_the_clean_surfaces": {"Ru(0001)": {"whole_molecule": {"shortest_distances_Å": {"its O to the face's Ru": 2.25}, "bader_charge_of_the_bound_molecule_e": 0.02, "binding_energy_eV": {"r²SCAN+rVV10": -1.01, "rev-vdW-DF2": -0.82, "optB88-vdW": -0.85, "spread": "0.19 eV (19%)"}, "vibrations": "calculated", "desorption": {"log10_prefactor_per_second_at_250_C": 16.4, "log10_rate_constant_per_second": {"r²SCAN+rVV10": [5.4, 7.5, 8.9], "rev-vdW-DF2": [7.6, 9.3, 10.5], "optB88-vdW": [7.2, 9.0, 10.2], "spread": [2.2, 1.8, 1.6]}}}, "fastest_reaction_by_r²SCAN+rVV10_at_250_C": {"equation": "EtOH → C₂H₅O* + H*, by C–H scission", "doubts": ["Some of these results are doubtful; see the notes after them."], "sort": "scission of one of its C–H bonds", "lengths_at_its_top_Å": {"C–H, parting": 1.52}, "bader_charge_of_the_gas's_atoms_at_its_end_e": -0.55, "barrier_eV": {"r²SCAN+rVV10": 0.56, "rev-vdW-DF2": 0.59, "optB88-vdW": 0.7, "spread": "0.14 eV (25%)"}, "top_eV": {"r²SCAN+rVV10": -0.45, "rev-vdW-DF2": -0.23, "optB88-vdW": -0.15, "spread": "0.30 eV (67%)"}, "reaction_energy_eV": {"r²SCAN+rVV10": -1.32, "rev-vdW-DF2": -1.01, "optB88-vdW": -0.89, "spread": "0.43 eV (33%)"}, "vibrations": "calculated", "log10_prefactor_per_second_at_250_C": 12.0, "notes_on_the_results": {"doubts": ["By r²SCAN+rVV10 at 250 °C its H could return within a second, so its rate holds only if that H is carried off."]}}, "log10_rate_of_the_fastest_reaction_per_site_per_second": {"r²SCAN+rVV10": [5.5, 5.4, 5.0], "rev-vdW-DF2": [4.8, 4.2, 3.8], "optB88-vdW": [4.6, 4.0, 3.7], "spread": [0.9, 1.4, 1.3]}, "other_reactions": [{"equation": "EtOH → OEt* + H*, by O–H scission", "r²SCAN+rVV10": {"reaction_energy_eV": -1.74}}]}, "ZrO₂": {"cell": "1.33 nm², 126 atoms before the gas, 1×1 k-points and 540 eV", "doubts": ["Some of these results are doubtful; see the notes after them."], "whole_molecule": {"shortest_distances_Å": {"its O to the face's Zr": 2.24, "its H to the face's O": 1.48}, "its_most_stretched_bond": "O–H, by 9%", "bader_charge_of_the_bound_molecule_e": 0.0, "binding_energy_eV": {"r²SCAN+rVV10": -1.38, "rev-vdW-DF2": -1.24, "optB88-vdW": -1.33, "HSE06-D3(BJ)": -1.44, "ωB97M-V": -1.35, "spread": "0.20 eV (14%)"}, "vibrations": "calculated", "desorption": {"log10_prefactor_per_second_at_250_C": 17.2, "log10_rate_constant_per_second": {"r²SCAN+rVV10": [1.5, 4.5, 6.5], "rev-vdW-DF2": [3.2, 5.9, 7.7], "optB88-vdW": [2.1, 5.0, 6.9], "HSE06-D3(BJ)": [0.8, 4.0, 6.1], "ωB97M-V": [1.9, 4.8, 6.8], "spread": [2.4, 1.9, 1.6]}}}, "fastest_reaction_by_r²SCAN+rVV10_at_250_C": {"equation": "OH* + EtOH → OEt* + H₂O", "doubts": ["Some of these results are doubtful; see the notes after them."], "sort": "condensation of its O–H with the face's O–H group", "reaction_energy_with_the_by_product_in_the_gas_eV": {"r²SCAN+rVV10": -0.1, "rev-vdW-DF2": -0.11, "optB88-vdW": -0.17, "HSE06-D3(BJ)": -0.19, "ωB97M-V": -0.09, "spread": "0.10 eV (100%)"}, "desorption_barrier_of_the_by_product_eV": {"r²SCAN+rVV10": 1.33, "rev-vdW-DF2": 1.18, "optB88-vdW": 1.22, "HSE06-D3(BJ)": 1.27, "ωB97M-V": 1.3, "spread": "0.15 eV (11%)"}, "vibrations": "calculated", "notes_on_the_results": {"doubts": ["No barrier was found on the path to its product, so its rate is an upper limit."]}}, "log10_rate_of_the_fastest_reaction_per_site_per_second": {"r²SCAN+rVV10": [5.5, 5.5, 5.4], "rev-vdW-DF2": [5.5, 5.5, 5.4], "optB88-vdW": [5.6, 5.5, 5.5], "HSE06-D3(BJ)": [5.6, 5.5, 5.5], "ωB97M-V": [5.5, 5.5, 5.4], "spread": [0.1, 0.0, 0.1]}, "other_reactions": [{"equation": "EtOH → OEt* + H*, by O–H scission", "doubts": ["Some of these results are doubtful; see the notes after them."], "r²SCAN+rVV10": {"reaction_energy_eV": -1.0}, "notes_on_the_results": {"doubts": ["At 250 °C its product mostly falls back.", "Another proposed path, which might be lower, came to nothing in DFT."]}}], "notes_on_the_results": {"doubts": ["The face has rearranged under the bound molecule, in that 1 of its Zr–O bonds parted. The binding includes that, and no barrier to it was searched for."]}}}, "inhibitor_layers": {"Ru(0001)": {"form": "a layer of C₂H₅O from EtOH, held by O–Ru bonds (EtOH → C₂H₅O* + ½ H₂)", "molecules_in_the_cell": 9, "molecules_per_nm2": 5.7, "height_Å": 4.6, "bonds_to_the_face": {"O–Ru": {"for_each_molecule": 2.6, "mean_Å": 2.17}}, "share_of_the_face_hidden_from_above": 0.93, "widest_opening_from_above_Å": 1.1, "widest_opening_with_one_missing_Å": 1.6, "energy_of_adding_the_first_eV": {"r²SCAN+rVV10": -1.15, "rev-vdW-DF2": -1.01, "optB88-vdW": -1.08, "spread": "0.14 eV (12%)"}, "loss_by_heat": {"equation": "C₂H₅O* → C₂H₄O + H*", "doubts": ["Some of these results are doubtful; see the notes after them."], "top_eV": {"r²SCAN+rVV10": 0.62, "rev-vdW-DF2": 0.59, "optB88-vdW": 0.67, "spread": "0.08 eV (13%)"}, "note": "In r²SCAN+rVV10 its top is crossed far faster than this, and the rate is set by the escape of what leaves.", "reaction_energy_with_the_by_product_adsorbed_eV": {"r²SCAN+rVV10": -0.02, "rev-vdW-DF2": -0.02, "optB88-vdW": 0.07, "spread": "0.09 eV"}, "reaction_energy_with_the_by_product_in_the_gas_eV": {"r²SCAN+rVV10": 1.34, "rev-vdW-DF2": 1.13, "optB88-vdW": 1.29, "spread": "0.21 eV (16%)"}, "vibrations": "calculated", "log10_rate_per_molecule_per_second": {"r²SCAN+rVV10": [3.2, 6.1, 8.0], "rev-vdW-DF2": [5.7, 8.0, 9.2], "optB88-vdW": [4.8, 7.2, 8.6], "spread": [2.5, 1.9, 1.2]}, "notes_on_the_results": {"doubts": ["The layer is crowded, in that its weakest molecule gains 0.6 eV less than a lone one in r²SCAN+rVV10. Any one molecule's loss can relieve that, so a fast loss may only thin the layer."]}}}, "ZrO₂": {"form": "a layer of C₂H₅O from EtOH, held by O–Zr bonds, in place of some of the face's OH (EtOH + OH* → C₂H₅O* + H₂O)", "molecules_in_the_cell": 6, "molecules_per_nm2": 4.5, "height_Å": 3.0, "bonds_to_the_face": {"O–Zr": {"for_each_molecule": 1.8, "mean_Å": 2.23}}, "share_of_the_face_hidden_from_above": 0.75, "widest_opening_from_above_Å": 2.5, "widest_opening_with_one_missing_Å": 3.4, "energy_of_adding_the_first_eV": {"r²SCAN+rVV10": -0.2, "rev-vdW-DF2": -0.17, "optB88-vdW": -0.24, "HSE06-D3(BJ)": -0.24, "ωB97M-V": -0.22, "spread": "0.07 eV (35%)"}, "loss_by_heat": {"equation": "C₂H₅O* → C₂H₄ + O* + H*", "top_eV": {"r²SCAN+rVV10": 1.68, "rev-vdW-DF2": 1.68, "optB88-vdW": 1.7, "HSE06-D3(BJ)": 1.68, "ωB97M-V": 1.76, "spread": "0.08 eV (5%)"}, "reaction_energy_with_the_by_product_in_the_gas_eV": {"r²SCAN+rVV10": 1.34, "rev-vdW-DF2": 1.24, "optB88-vdW": 1.33, "HSE06-D3(BJ)": 1.36, "ωB97M-V": 1.32, "spread": "0.12 eV (9%)"}, "vibrations": "calculated", "log10_rate_per_molecule_per_second": {"r²SCAN+rVV10": [-6.8, -3.0, -0.5], "rev-vdW-DF2": [-6.7, -3.0, -0.5], "optB88-vdW": [-7.0, -3.2, -0.6], "HSE06-D3(BJ)": [-6.8, -3.1, -0.5], "ωB97M-V": [-7.7, -3.8, -1.1], "spread": [1.0, 0.8, 0.6]}}, "loss_by_H₂": {"equation": "C₂H₅O* + H₂ → EtOH + H*", "top_eV": {"r²SCAN+rVV10": 1.21, "rev-vdW-DF2": 1.24, "optB88-vdW": 1.29, "HSE06-D3(BJ)": 1.18, "ωB97M-V": 1.39, "spread": "0.21 eV (17%)"}, "note": "In r²SCAN+rVV10 its top is crossed far faster than this, and the rate is set by the escape of what leaves.", "reaction_energy_with_the_by_product_adsorbed_eV": {"r²SCAN+rVV10": 0.88, "rev-vdW-DF2": 0.9, "optB88-vdW": 0.94, "HSE06-D3(BJ)": 0.77, "ωB97M-V": 0.84, "spread": "0.17 eV (19%)"}, "reaction_energy_with_the_by_product_in_the_gas_eV": {"r²SCAN+rVV10": 2.04, "rev-vdW-DF2": 1.92, "optB88-vdW": 2.1, "HSE06-D3(BJ)": 1.9, "ωB97M-V": 2.07, "spread": "0.20 eV (10%)"}, "vibrations": "calculated", "log10_rate_per_molecule_per_second": {"r²SCAN+rVV10": [-16.7, -11.9, -8.7], "rev-vdW-DF2": [-15.1, -10.7, -7.8], "optB88-vdW": [-17.3, -12.5, -9.2], "HSE06-D3(BJ)": [-14.9, -10.5, -7.6], "ωB97M-V": [-16.9, -12.1, -9.0], "spread": [2.4, 2.0, 1.6]}}}}, "precursor_on_a_full_layer": {"Ru(0001)": {"note": "These take the layer as given, though r²SCAN+rVV10 doesn't show it to stay at 150 or 250 or 350 °C.", "cell": "1.57 nm², with 172 atoms in the slab and its layer, 2×2 k-points and a cutoff of 540 eV", "not_searched": ["The clean face's reaction Ru(EtCp)₂ → Ru(EtCp)* + EtCp* wasn't searched here."], "whole_molecule": {"shortest_distances_Å": {"its Ru to an inhibitor's H": 2.95}, "height_of_its_Ru_above_the_undisturbed_layer's_highest_heavy_atom_Å": 3.2, "bader_charge_of_the_bound_molecule_e": 0.02, "binding_energy_eV": {"r²SCAN+rVV10": -0.65, "rev-vdW-DF2": -0.55, "optB88-vdW": -0.86, "spread": "0.31 eV (48%)"}, "vibrations": "estimated", "desorption": {"log10_prefactor_per_second_at_250_C": 18.2, "log10_rate_constant_per_second": {"r²SCAN+rVV10": [11.8, 13.0, "at once"], "rev-vdW-DF2": ["at once", "at once", "at once"], "optB88-vdW": [9.3, 11.0, 12.2]}}}, "fastest_reaction_by_r²SCAN+rVV10_at_250_C": {"equation": "Ru(EtCp)₂ → C₁₄H₁₇Ru* + H*, by C–H scission", "doubts": ["Some of these results are doubtful; see the notes after them."], "sort": "scission of one of its C–H bonds", "lengths_at_its_top_Å": {"C–H, parting": 1.53}, "barrier_eV": {"r²SCAN+rVV10": 1.59, "rev-vdW-DF2": 1.65, "optB88-vdW": 1.74, "spread": "0.15 eV (9%)"}, "top_eV": {"r²SCAN+rVV10": 0.94, "rev-vdW-DF2": 1.09, "optB88-vdW": 0.88, "spread": "0.21 eV (22%)"}, "reaction_energy_eV": {"r²SCAN+rVV10": -0.08, "rev-vdW-DF2": 0.24, "optB88-vdW": 0.04, "spread": "0.32 eV"}, "vibrations": "estimated", "log10_prefactor_per_second_at_250_C": 12.7, "notes_on_the_results": {"doubts": ["By r²SCAN+rVV10 at 250 °C its H could return within a second, so its rate holds only if that H is carried off.", "The search moved inhibitors by up to 2.7 Å across the face, and the energies include that. No barrier to those moves was calculated, so the layer may block more than this shows."]}}, "log10_rate_of_the_fastest_reaction_per_site_per_second": {"r²SCAN+rVV10": [-11.4, -9.6, -8.3], "rev-vdW-DF2": [-13.3, -11.1, -9.6], "optB88-vdW": [-10.8, -9.1, -7.8], "spread": [2.5, 2.0, 1.8]}}, "ZrO₂": {"cell": "1.33 nm², with 162 atoms in the slab and its layer, 1×1 k-points and a cutoff of 540 eV", "whole_molecule": {"shortest_distances_Å": {"its H to an inhibitor's H": 2.09}, "height_of_its_Ru_above_the_undisturbed_layer's_highest_heavy_atom_Å": 2.0, "bader_charge_of_the_bound_molecule_e": 0.01, "binding_energy_eV": {"r²SCAN+rVV10": -0.74, "rev-vdW-DF2": -0.6, "optB88-vdW": -0.89, "HSE06-D3(BJ)": -0.81, "ωB97M-V": -0.87, "spread": "0.29 eV (39%)"}, "vibrations": "estimated", "desorption": {"log10_prefactor_per_second_at_250_C": 18.2, "log10_rate_constant_per_second": {"r²SCAN+rVV10": [10.8, 12.2, "at once"], "rev-vdW-DF2": [12.4, "at once", "at once"], "optB88-vdW": [9.0, 10.8, 12.0], "HSE06-D3(BJ)": [9.9, 11.5, 12.6], "ωB97M-V": [9.2, 10.9, 12.1], "spread": [3.4, null, null]}}}, "reactions": "The layer leaves no site for exchange of its EtCp with the face's O–H. The clean face's reaction Ru(EtCp)₂ → Ru(EtCp)* + EtCp* wasn't searched here. The products of an attack at the O that anchors the inhibitor, with a ligand going to the face's Zr didn't keep their bonds as DFT relaxed them."}}, "precursor_on_a_layer_with_one_molecule_missing": {"Ru(0001)": {"note": "These take the layer as given, though r²SCAN+rVV10 doesn't show it to stay at 150 or 250 or 350 °C.", "cell": "1.57 nm², with 164 atoms in the slab and its layer, 2×2 k-points and a cutoff of 540 eV", "not_searched": ["The clean face's reaction Ru(EtCp)₂ → Ru(EtCp)* + EtCp* wasn't searched here."], "whole_molecule": {"shortest_distances_Å": {"its H to an inhibitor's H": 2.19}, "height_of_its_Ru_above_the_undisturbed_layer's_highest_heavy_atom_Å": 3.4, "bader_charge_of_the_bound_molecule_e": 0.01, "binding_energy_eV": {"r²SCAN+rVV10": -0.71, "rev-vdW-DF2": -0.61, "optB88-vdW": -0.88, "spread": "0.27 eV (38%)"}, "vibrations": "estimated", "desorption": {"log10_prefactor_per_second_at_250_C": 18.2, "log10_rate_constant_per_second": {"r²SCAN+rVV10": [11.1, 12.5, "at once"], "rev-vdW-DF2": [12.4, "at once", "at once"], "optB88-vdW": [9.1, 10.9, 12.1], "spread": [3.3, null, null]}}}, "fastest_reaction_by_r²SCAN+rVV10_at_250_C": {"equation": "Ru(EtCp)₂ → C₁₄H₁₇Ru* + H*, by C–H scission", "doubts": ["Some of these results are doubtful; see the notes after them."], "sort": "scission of one of its C–H bonds", "lengths_at_its_top_Å": {"C–H, parting": 1.52}, "barrier_eV": {"r²SCAN+rVV10": 0.86, "rev-vdW-DF2": 1.2, "optB88-vdW": 1.22, "spread": "0.36 eV (42%)"}, "reaction_energy_eV": {"r²SCAN+rVV10": -0.28, "rev-vdW-DF2": 0.2, "optB88-vdW": -0.06, "spread": "0.48 eV (171%)"}, "vibrations": "estimated", "log10_prefactor_per_second_at_250_C": 12.3, "notes_on_the_results": {"doubts": ["By r²SCAN+rVV10 at 250 °C its H could return within a second, so its rate holds only if that H is carried off.", "Its saddle wasn't followed down to the reactants and the products.", "The search moved inhibitors by up to 1.6 Å across the face, and the energies include that. No barrier to those moves was calculated, so the layer may block more than this shows."]}}, "log10_rate_of_the_fastest_reaction_per_site_per_second": {"r²SCAN+rVV10": [-2.5, -2.4, -2.3], "rev-vdW-DF2": [-7.8, -6.7, -6.0], "optB88-vdW": [-4.9, -4.3, -3.9], "spread": [5.3, 4.3, 3.7]}}, "ZrO₂": {"cell": "1.33 nm², with 156 atoms in the slab and its layer, 1×1 k-points and a cutoff of 540 eV", "not_searched": ["The clean face's reaction Ru(EtCp)₂ → Ru(EtCp)* + EtCp* wasn't searched here."], "whole_molecule": {"shortest_distances_Å": {"its C to the face's Zr": 3.74}, "height_of_its_Ru_above_the_undisturbed_layer's_highest_heavy_atom_Å": 1.5, "bader_charge_of_the_bound_molecule_e": 0.01, "binding_energy_eV": {"r²SCAN+rVV10": -0.91, "rev-vdW-DF2": -0.73, "optB88-vdW": -1.05, "HSE06-D3(BJ)": -1.01, "ωB97M-V": -1.06, "spread": "0.33 eV (36%)"}, "vibrations": "estimated", "desorption": {"log10_prefactor_per_second_at_250_C": 18.2, "log10_rate_constant_per_second": {"r²SCAN+rVV10": [8.8, 10.6, 11.8], "rev-vdW-DF2": [10.8, 12.3, "at once"], "optB88-vdW": [7.0, 9.2, 10.6], "HSE06-D3(BJ)": [7.5, 9.6, 11.0], "ωB97M-V": [7.0, 9.2, 10.6], "spread": [3.8, 3.1, null]}}}, "fastest_reaction_by_r²SCAN+rVV10_at_250_C": {"equation": "O–H* + Ru(EtCp)₂ → O–Ru(EtCp)* + EtCpH", "doubts": ["Some of these results are doubtful; see the notes after them."], "sort": "exchange of its EtCp with the face's O–H", "lengths_at_its_top_Å": {"O–H, parting": 1.37, "H–C, forming": 1.26, "Ru–O, forming": 2.05}, "barrier_eV": {"r²SCAN+rVV10": 2.37, "rev-vdW-DF2": 2.36, "optB88-vdW": 2.23, "HSE06-D3(BJ)": 2.49, "ωB97M-V": 2.8, "spread": "0.57 eV (24%)"}, "reaction_energy_with_the_by_product_in_the_gas_eV": {"r²SCAN+rVV10": 1.97, "rev-vdW-DF2": 2.07, "optB88-vdW": 1.82, "HSE06-D3(BJ)": 1.95, "ωB97M-V": 2.15, "spread": "0.33 eV (17%)"}, "desorption_barrier_of_the_by_product_eV": {"r²SCAN+rVV10": 1.09, "rev-vdW-DF2": 1.06, "optB88-vdW": 1.24, "HSE06-D3(BJ)": 1.0, "ωB97M-V": 1.01, "spread": "0.24 eV (22%)"}, "vibrations": "estimated", "log10_prefactor_per_second_at_250_C": 12.5, "notes_on_the_results": {"doubts": ["Other bonds changed too, or an inhibitor was pushed up, and the energies include that."]}}, "log10_rate_of_the_fastest_reaction_per_site_per_second": {"r²SCAN+rVV10": [-19.5, -15.7, -13.5], "rev-vdW-DF2": [-21.1, -17.3, -14.8], "optB88-vdW": [-17.4, -13.5, -11.3], "HSE06-D3(BJ)": [-19.4, -15.9, -13.6], "ωB97M-V": [-22.3, -18.4, -15.7], "spread": [4.9, 4.9, 4.4]}}}, "comparison": {"about": "These are calculated steps on ideal slabs, and no forecast of whether or where a film grows, even where the methods agree. A rule that we built on such steps called 22 of 50 published cases of selective deposition rightly (44%), where always saying “no selectivity” gets 25. What follows comes from the same states as the rates above. The precursor's uptake is how often an empty site gains it for at least a second. Where the bound molecule stays that long, every collision is assumed to count, less any that a calculated saddle before that state turns back. Otherwise it's the collisions times the chance of its likeliest reaction that leaves its central atom there. It has a range where a product can fall back or carry that atom off, or where the whole molecule, if it ignored its neighbours, would fill most sites but leaves within a second, as the further step that uses that state up takes a second or no time. Where r²SCAN+rVV10 has a by-product leave within that second, its calculated exit is the further step, and gives no range. By our own criterion the inhibitor stays where a lone molecule takes the layer's form within 100 s at 100 Pa, and then can't return to the gas within a second. A form that loses an H to a metal, or an acidic one to a bare metallic nitride's N or a metal's adsorbed O (whose hop to the metal is assumed), stays instead unless it's over 0.2 eV uphill in free energy, with that H adsorbed or gone as H₂ at 0.1 Pa, and always where we lack the H's energy. The layer is then taken to be complete, unless heat removes one of its molecules, or takes one over the top of a scission on a metal (other than a β hydrogen's), within a second, which may only thin it, and the precursor then has no rate. Nor has it where a form that wouldn't last crosses such a top, or loses one of two fragments other than H, sooner than it returns to the gas. Otherwise, where no form stays the surface is taken to be clean, though a few molecules may still break there, and where only another form does, whose layer wasn't calculated, the precursor has no rate. A layer is full by our own cut-off on what a further molecule gains, and a missing molecule's site is as it was before the inhibitor came. Further bonds, cross-links and reactions of a molecule's leftover ligands are left out, and only a few sorts of loss were searched. A form that has given off a by-product is assumed not to return, though on a hydroxylated oxide it might, by taking a neighbouring OH's proton.", "the_inhibitor's_fate": {"Ru(0001)": {"r²SCAN+rVV10": ["thins or decomposes", "thins or decomposes", "thins or decomposes"], "rev-vdW-DF2": ["thins or decomposes", "thins or decomposes", "thins or decomposes"], "optB88-vdW": ["thins or decomposes", "thins or decomposes", "thins or decomposes"]}, "ZrO₂": {"r²SCAN+rVV10": ["stays", "stays", "stays"], "rev-vdW-DF2": ["stays", "stays", "stays"], "optB88-vdW": ["stays", "stays", "stays"], "HSE06-D3(BJ)": ["stays", "stays", "stays"], "ωB97M-V": ["stays", "stays", "stays"]}}, "log10_of_the_precursor's_uptake_on_Ru(0001)_over_that_on_ZrO₂": {"without the inhibitor": {"r²SCAN+rVV10": [15.7, 13.8, 12.5], "rev-vdW-DF2": [16.9, 14.8, 13.3], "optB88-vdW": [12.7, 11.4, 10.4], "spread": [4.2, 3.4, 2.9]}}, "at_250_C": {"the inhibitor": "By r²SCAN+rVV10, on Ru(0001) the inhibitor thins or decomposes, and on ZrO₂ it stays. On Ru(0001) the layer's form lasts only if the H that it loses is carried off. On Ru(0001) heat removes a better-held molecule of the layer in about 10^-6 s (C₂H₅O* → C₂H₄O + H*, +1.3 eV). What that leaves can differ from the calculated gap.", "without the inhibitor": "By r²SCAN+rVV10, on Ru(0001) the precursor binds by 3.2 eV and stays, and is assumed to be taken up at every collision, which is an upper limit, as any barrier on its way in is left out. On Ru(0001) its bound state already has a bond far longer than in the gas, and so is partly reacted. On ZrO₂ the precursor is taken up by reacting (O–H* + Ru(EtCp)₂ → O–Ru(EtCp)* + EtCpH), at about 10^-10 s⁻¹. On ZrO₂ part of that reaction's way has no calculated top, so the rate may be too high. Its calculated uptake is at least tenfold faster on Ru(0001) by all 3 methods."}}, "run_times": {"about": "Measured hours of all the calculations that this pair draws on, most of which other records share. A card is a GPU.", "programs": ["dft", "dft", "PET-MAD-S 1.6.0", "simple-dftd3 1.7"], "r²SCAN+rVV10": {"core_hours": 2352.03, "card_hours": 0.55}, "rev-vdW-DF2": {"core_hours": 282.09}, "optB88-vdW": {"core_hours": 277.19}, "HSE06-D3(BJ)": {"core_hours": 174.9, "card_hours": 0.12}, "ωB97M-V": {"core_hours": 338.79, "card_hours": 0.35}, "searches, and other runs": {"core_hours": 883.46, "card_hours": 0.35}}}